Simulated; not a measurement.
{"formula": "Y3ScIn12", "space_group": "P4/mmm", "property": "orbital make-up of the electronic states", "method": {"name": "r²SCAN, with Löwdin's projections of the states", "program": "our DFT code", "known_error": "In our tests on 61 crystals, our DFT code and VASP agreed within 0.05 eV on a centre and 1 point on a share nine times in ten, but another choice of orbitals often changes a share by 10 to 60% of itself, and typically moves a centre by 0.1 eV, or by 0.3 for an early metal's d and 0.7 for a metal's p."}, "notes": ["Our DFT code projects the states on free atoms' orbitals, made orthogonal by Löwdin's method, and our own script averages over energy, so counts and shares are approximate.", "A shell's centre is the mean energy of the middle 80% of its filled states, over all its element's atoms, and its marks are the means around their 10% and 90% points. Its count includes its share of the bonds, so a formally empty shell has one too.", "Energies are from the Fermi level, and states are counted down to −17 eV. A shell may have gaps between its marks, so its centre is a mean and needn't be a level. Weight in a distant band can pull a mark far out, and the centre too.", "Densities of states are of both spins, and are converged to about 5%, except beside narrow peaks and in dips. Those at the Fermi level are averaged over about 0.1 eV, so beside a steep edge they take in its tail.", "The rest of the states lies in shells that aren't named, such as most elements' outer s, or in no orbital, as between the atoms. Most metals' empty p shells aren't projected on, so their neighbours' counts and shares take in part of that weight.", "The d shells of Y and Sc are wide enough to take in part of the neighbours' states, so their weight in the filled states and at the Fermi level can be too high.", "These states are calculated without spin–orbit coupling, which would split In 5p."], "values": {"filled_shells": {"Y 4d": {"electrons_per_atom": 2.4, "centre_eV": -2.23, "lower_mark_eV": -5.9, "upper_mark_eV": -0.4}, "Sc 3d": {"electrons_per_atom": 2.0, "centre_eV": -1.69, "lower_mark_eV": -5.1, "upper_mark_eV": -0.3}, "In 5s": {"electrons_per_atom": 1.1, "centre_eV": -5.57, "lower_mark_eV": -8.7, "upper_mark_eV": -1.8}, "In 5p": {"electrons_per_atom": 2.0, "centre_eV": -3.24, "lower_mark_eV": -7.4, "upper_mark_eV": -0.8}}, "states_at_the_fermi_level_per_eV_per_atom": 0.48, "mean_states_per_eV_per_atom_in_ranges_from_the_fermi_level": {"−1.5 to 0 eV": 0.46, "−0.3 to 0 eV": 0.45, "0 to 0.3 eV": 0.39, "0 to 1.5 eV": 0.46}, "shares_at_the_fermi_level_percent": {"In 5p": 43, "Y 4d": 23, "In 5s": 20, "Sc 3d": 10, "the rest": 4}, "states_at_the_fermi_level_per_eV_per_atom_of_its_element": {"Y 4d": 0.57, "Sc 3d": 0.77, "In 5s": 0.13, "In 5p": 0.27}}, "structure": {"cell": {"a": 4.585, "c": 18.319}, "sites": [["Y", "1a", 0, 0, 0], ["Y", "2g", 0, 0, 0.2539], ["Sc", "1b", 0, 0, 0.5], ["In", "1c", 0.5, 0.5, 0], ["In", "1d", 0.5, 0.5, 0.5], ["In", "2h", 0.5, 0.5, 0.2522], ["In", "4i", 0, 0.5, 0.1267], ["In", "4i", 0, 0.5, 0.3806]], "relaxed_in": "r²SCAN", "starting_structure": "a calculated one from the Alexandria database"}, "ground_state": {"method": "r²SCAN", "program": "our DFT code", "energy_above_hull_meV_per_atom": 1, "magnetic_order": "none"}, "notes_on_the_results": {"notes": ["Within 1.5 eV of the Fermi level the density of states, per eV and atom and averaged over about 0.1 eV, is highest (0.66) at the upper end of that range. Within 1.5 eV of the Fermi level it is lowest (0.33) at −0.65 eV."]}, "run_times": {"this_property": ["Our DFT code, r²SCAN single point with density of states (16 atoms, 192 k-points, 784-point k-mesh for the density of states): 32 s on 16 vCPUs (AMD EPYC)."]}}